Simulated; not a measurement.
{"fragment": "Br", "formula": "Br", "covered_by": "B*, 26 in the cell, or 23.2 a nm²", "face": "Mo(110)", "about": "Part of a network of reactions for the thermal atomic layer deposition of Mo on itself. The slab was cut from the crystal at rev-vdW-DF2's lattice (a = 3.149 Å), and is 6.7 Å thick, with its lowest 50% of atoms held. In rev-vdW-DF2's tests of this slab with Cl, CO and an adatom, a finer k-mesh than the energies' moved an energy of adsorption by up to 0.03 eV (1.5%), a wider cell (where the site was the same) by 0.02 eV (0.8%), and more held layers by 0.02 eV (0.9%), where the percentages are of those energies' mean size. ", "method": "Plane-wave PAW DFT in our DFT code. rev-vdW-DF2 made the structures and vibrations, from starts that learned potentials proposed, and r²SCAN+rVV10, optB88-vdW and RPBE are single points on those structures. optB88-vdW is close kin to rev-vdW-DF2, so their agreement shows little. RPBE has no dispersion, so it binds large fragments too weakly, to the slab and to each other. A star marks what is adsorbed. Energies are electronic, with no zero-point energy unless they say so. PET-MAD ran with D3 dispersion. The slab is Mo64, with its lowest 32 atoms held, in a cell of 1.12 nm² by 25 Å, with a dipole correction. Its k-mesh is 2×2 shifted for structures and 3×3 for energies, which are extrapolated from a Gaussian smearing of 0.2 eV. Each energy had a search for lower electronic states. rev-vdW-DF2's also tested for a magnet, and the other methods have spin only where it found one. In a bond or a structure the slab's atoms are marked (s) and the layer's (l), and z is from the slab's highest atom under the layer alone. Atoms count as bonded within 1.22 times the sum of their covalent radii plus 0.1 Å, and hollows of different stacking aren't told apart. Wavenumbers are with the slab held still, so by the reduced mass the stretch of a bond to one of its atoms is too low, by up to about half where that atom is much the lighter. The layer is held still too, so the stretch of a heavy atom's bond to one of its light atoms can be several times too low. The layer serves as the surface. Its atoms stay near their places in the lowest arrangement found in which all touch the slab, and none of the slab's moves by over about 1.8 Å. Each energy is taken against that layer alone. Whatever the equation names is added to the whole layer. Whether such a layer would form, or last at a process's temperature, isn't tested here.", "the_layer_alone_in_rev-vdW-DF2": {"copies_by_their_bonds": {"B to 3 Mo": 22, "B to 4 Mo": 4}, "contacts_of_bonding_length_between_copies": {"B–B": 40}}, "known_errors": ["Against 9 binding energies of H, O and small molecules on Ru, Rh and Ir, derived from measurements, the mean absolute error was 0.33 eV (29% of the mean size) in rev-vdW-DF2, 0.49 (43%) in r²SCAN+rVV10, 0.33 (29%) in optB88-vdW and 0.29 (25%) in RPBE. In rev-vdW-DF2, all of them were too strong. RPBE's error is mostly that of NH₃ and two alkanes, which it binds too weakly or not at all. In rev-vdW-DF2, 7 differences between them of over 0.2 eV (0.61 on average) were 25% off, and 100% had the right sign. So rev-vdW-DF2 missed our pass mark (0.2 eV and 25%, with differences under 50% off and 85% right in sign). Trends between faces are barely tested. No measured case had a halogen, a precursor or a large ligand, or was on Mo or a compound.", "That check is of clean faces. Among spectators only two values were checked, water's binding among O on Ru and CO's barrier to burning among O on Rh (with 0.44 of a layer, against the measured 0.5), and the mean absolute error was 0.18 eV (20% of the mean size) in rev-vdW-DF2, 0.33 (37%) in r²SCAN+rVV10, 0.18 (21%) in optB88-vdW and 0.27 (30%) in RPBE. These are too few for a pass.", "A lower arrangement may exist. A fragment that is no step's reactant has seldom had such a start.", "Of 161 random states and tops on covered faces, a search twice as long from another seed found one lower by over 0.1 eV for 29 (18%), by 1.12 eV at most, and only a higher one for 25. It found one for 1 of the 2 that had none.", "In 14 random cases with no spin in the narrower cells, VASP's r²SCAN+rVV10 gave the saddles' heights over their two ends within 0.008 eV of this program's on average (1.0% of their mean size), and 0.04 eV at worst."], "search": "The learned potential PET-MAD relaxed 32 starts. Another learned potential relaxed the lowest again, with more starts. DFT relaxed 3 of the proposed structures.", "reaction": "Br(g) → Br*", "its_energy_eV": {"covered": {"rev-vdW-DF2": -2.79, "r²SCAN+rVV10": -2.81, "optB88-vdW": -2.74, "RPBE": -2.21, "range": "0.60 eV, 23% of their mean size (0.07 eV without RPBE)", "signs": "agree"}, "clean": {"rev-vdW-DF2": -4.06, "r²SCAN+rVV10": -4.24, "optB88-vdW": -4.02, "RPBE": -3.45}}, "rise_from_the_clean_face_eV": {"rev-vdW-DF2": 1.26, "r²SCAN+rVV10": 1.43, "optB88-vdW": 1.28, "RPBE": 1.24, "range": "0.19 eV, 15% of their mean size (0.17 eV without RPBE)", "signs": "agree"}, "in_rev-vdW-DF2": {"bonded": "Br to 1 B", "bonded_on_the_clean_face": "Br to 3 Mo", "bonds_to_the_slab_Å": {"Br1–B(l)": [1.97]}, "bader_charge_e": -0.39, "work_function_eV": {"the_layer_alone": 5.95, "with_it": 5.87}, "structure_Å": "Br1 0.00 0.00 3.36; B(l) 0.48 -0.34 1.48"}, "run_times": ["a search for a fragment's layers with the learned potential PET-MAD (90 atoms): 1,291 s on 16 vCPUs (AMD EPYC).", "anneals by molecular dynamics, and relaxations with a learned potential, and not DFT (90 atoms): 108 s on one shared H100.", "relaxations with a learned potential, and not DFT, 2 runs (90 to 91 atoms): 1 to 3 s each on one shared H100.", "rev-vdW-DF2 relaxation of a slab in our DFT code, 8 runs (90 to 91 atoms): 45 to 256 s each on 16 vCPUs (AMD EPYC, Intel Xeon).", "rev-vdW-DF2 single point on a slab in our DFT code, with a search for lower electronic states, 4 runs (90 to 91 atoms): 34 to 805 s each on 16 vCPUs (AMD EPYC, Intel Xeon).", "a search for a fragment's poses with the learned potential PET-MAD (91 atoms): 63 s on 16 vCPUs (AMD EPYC).", "r²SCAN+rVV10 single point on a slab in our DFT code, with a search for lower electronic states, 2 runs (90 to 91 atoms): 181 to 268 s each on 16 vCPUs (AMD EPYC, Intel Xeon).", "optB88-vdW single point on a slab in our DFT code, with a search for lower electronic states, 2 runs (90 to 91 atoms): 79 to 181 s each on 16 vCPUs (Intel Xeon).", "RPBE single point on a slab in our DFT code, with a search for lower electronic states, 2 runs (90 to 91 atoms): 38 to 146 s each on 16 vCPUs (Intel Xeon).", "rev-vdW-DF2 force constants of an adsorbate by finite differences in our DFT code (91 atoms): 196 s on 16 vCPUs (Intel Xeon)."]}